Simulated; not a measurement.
{"formula": "InCr(BF4)F2", "space_group": "P1", "property": "barrier to an ion's migration", "of": {"ion": "In", "charge": 1, "mechanism": "interstitial", "path": "the easiest"}, "method": {"name": "a search for hops in the learned potential PET-OMat, which gave no path to be calculated in r²SCAN+U (U = 1 eV on Cr)", "program": "UPET 0.3.1 and ASE 3.30", "known_error": "For insulators' own interstitials we have compared only four barriers with measurements, and plain r²SCAN was 0.2 to 0.4 eV too low for F in three fluorites, and 0.06 for Ag in AgBr; none of those tests was on a magnet."}, "notes": ["Within one search, any second potential only recalculates the energies, with no atom moved, and its figures aren't given here.", "The remaining notes are on the crystal's structure and ground state.", "In our tests on five chlorides and bromides, the gap in r²SCAN with a U was up to 1.5 eV too narrow. We have tested no fluoride, whose gap may be several eV too narrow.", "r²SCAN+U can choose the wrong magnetic order, or give one to a crystal that really has none."], "caution": "The crystal's structure or ground state is in some doubt; see the notes after the results.", "structure": {"cell": {"a": 4.822, "b": 5.489, "c": 5.922, "alpha": 96.1, "beta": 100.01, "gamma": 104.5}, "sites": [["In", "1a", 0, 0, 0], ["Cr", "1a", 0.2692, 0.7944, 0.6004], ["B", "1a", 0.6797, 0.3293, 0.461], ["F", "1a", 0.0164, 0.8353, 0.3279], ["F", "1a", 0.459, 0.4487, 0.4368], ["F", "1a", 0.5255, 0.7656, 0.8785], ["F", "1a", 0.5902, 0.1038, 0.5623], ["F", "1a", 0.7515, 0.2659, 0.2523], ["F", "1a", 0.9331, 0.4835, 0.6244]], "relaxed_in": "r²SCAN+U (U = 1 eV on Cr)", "starting_structure": "a calculated one from the Alexandria database"}, "values": {"barrier_eV": null}, "ground_state": {"method": "r²SCAN+U", "program": "dft", "energy_above_hull_meV_per_atom": 92, "magnetic_order": "ferromagnetic", "kind_of_order_is_decided_in_this_method": false}, "notes_on_the_results": {"notes": ["No barrier is given, since in the learned potential PET-OMat the atoms round the interstitial rearrange too far for it to be followed from site to site, which can be a sign that the crystal itself is unstable. That rests on structures that the potential relaxed and DFT didn't.", "The remaining notes are on the crystal's structure and ground state.", "The lowest calculated mixture of competing phases rests on the fitted energy of Cr, with which that metal's compounds are usually off by 0.1 eV for each of its atoms, and seldom by over 0.3. Alloys and other metal-rich compounds of Cr are left out in r²SCAN+U, and one of them might lower the mixture.", "The magnetic order is undecided, since the lowest states are too close to rank with confidence.", "The gap depends on the order: in r²SCAN+U and on the same k-points, another state, with opposed spins and no net moment, has a gap that is 0.15 eV wider."]}, "run_times": {"this_property": ["The learned potential PET-OMat, relaxations and nudged elastic bands for an interstitial's hops, unfinished (73 atoms): 1.8 min on 16 vCPUs (Intel Xeon)."]}}